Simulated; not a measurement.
{"material": "amorphous SiO₂/largely crystalline HfO₂ with an oxide layer of 75% Ge and 25% Mg", "family": "dipole layers between amorphous silica and largely crystalline hafnia", "design": {"dopant": "Mg", "codopant": "Ge", "share": 75}, "added_cations_1e14_per_cm2": {"Ge": 5.44, "Mg": 1.81}, "method": "Learned potentials made this structure. NEP89 quenched the two films, and PET-MAD relaxed them, and then, with every mass set to 25 u, melted the middle of the stack at 5000 K, held it at 3200 K for 4.5 ps, cooled it to 1400 K in 9 ps and then to 100 K, and relaxed it. r²SCAN at 500 eV (PAW, Γ point, dipole correction) then relaxed it for up to 12 steps, towards 0.12 eV/Å. Atoms tagged 0 stayed where the potentials put them, and those tagged 2 moved as one body. The undoped stacks' and crystalline oxides' values were calculated beforehand in the DFT code, with the same PAW files. A threshold shift is the vacuum step of a blank, which is the same stack with a layer of HfO₂, less this stack's.", "check_against_measurements": "This method missed its check: for six elements, differences between mean shifts were 0.32 V off, where 0.25 was allowed and predicting no change gives 0.44. That supports a large change's direction, and not its size. The other quantities are unchecked. No measured shift was compared for Ge.", "limits": "There is no silicon channel, gate metal or fixed charge, and the layer was put at the interface by hand. The potentials have no explicit long-range electrostatics. PET-MAD's energies favour large dipoles more than r²SCAN's do, so it probably exaggerates differences between layers. The slab's free faces can set its gap. The melt's height is fixed by an assumed volume for each oxide, which the added thickness mostly repeats.", "note": "This is one small glass. Its step scatters from glass to glass by 0.6 to 1.2 V, depending on the layer, so only the mean of many is a prediction. A state's shares are as the DFT code divides it among the atoms, and another division would give other shares.", "zero_of_the_shifts": "The blank only adds HfO₂ to HfO₂, which should shift nothing, yet its vacuum step lies 0.26 ± 0.05 V from that of the stack with no layer, for an unknown cause. So the zero of these shifts is unsure by about that much, and those from the blank were mostly more negative than the measured ones. This layer's mean shift is negative from the blank and positive from the stack with no layer, so the calculation doesn't show which way it moves a threshold.", "threshold_shift_of_all_cells_V": {"mean": -0.193, "standard_error": 0.07, "cells": 127, "mean_from_the_stack_with_no_layer": 0.063}, "r2SCAN": {"vacuum_step_hafnia_less_silica_eV": -2.113, "slab_gap_eV": 3.585, "highest_filled_state_shares": {"Si": 0.04, "O": 0.94, "Hf": 0.0, "Mg": 0.01, "Ge": 0.01}, "lowest_empty_state_shares": {"Si": 0.01, "O": 0.58, "Hf": 0.11, "Mg": 0.03, "Ge": 0.27}, "threshold_shift_V": 0.091, "largest_force_left_eV_per_angstrom": 0.239, "dopants": {"Ge": {"effective_coordination_number": 3.94, "oxygen_bond_angstrom": 1.754, "share_of_its_oxygens_on_Si": 0.25, "share_of_its_oxygens_on_Hf": 0.4}, "Mg": {"effective_coordination_number": 3.98, "oxygen_bond_angstrom": 2.013, "share_of_its_oxygens_on_Si": 0.29, "share_of_its_oxygens_on_Hf": 0.29}}, "Si_O_Si_bridges": 45, "oxygens_on_one_Si": 6, "O_O_bonds": 0}, "structure_from_the_learned_potentials": {"cell_angstrom": [10.5, 10.5, 29.0], "elements": "Si O O Si O O Si O O O O O O O O O O O Si Si O Si O O O O Si Si O O Si O O Si Si O Si O Si Si O O O O Si Si O O O O O O O Si Si O O O Si Si Si O O Si O O O Si O O O Si O Hf Hf O Hf O O O Hf O O Hf O O O O O O Hf Hf Hf O O O O Hf O Hf Hf O O Hf Hf O O Hf O Hf Hf O Hf O Hf O Hf O O O O O Hf O O Hf O O O Hf O O O O O O O O O O O Hf O Hf O O Mg O Ge O Ge O O Ge O O O Ge O O Ge O Mg O Ge O", "tags": "1101100101110010011011110110010001000101000001111001001000110110100010101112221221122122211212112222111212211222211211112211221211212112212211121111111111111111111111", "positions_angstrom": [[3.242, 9.496, 11.184], [3.366, 6.774, 9.811], [6.627, 9.704, 5.503], [9.138, 2.413, 11.919], [7.484, 6.589, 12.196], [6.718, 4.893, 7.697], [4.509, 2.993, 8.41], [5.895, 2.899, 9.237], [7.6, 8.615, 7.795], [8.501, 3.597, 12.718], [5.088, 5.791, 11.529], [7.238, 9.729, 10.093], [5.556, 5.339, 5.36], [1.045, 4.351, 6.021], [4.237, 9.847, 9.964], [8.348, 3.036, 8.36], [1.243, 9.675, 5.634], [7.321, 4.797, 10.268], [2.259, 5.14, 13.412], [0.204, 8.68, 6.411], [3.843, 8.181, 11.909], [8.382, 10.208, 11.139], [9.847, 2.743, 10.467], [2.45, 6.07, 12.123], [4.457, 6.346, 7.48], [8.089, 1.191, 11.642], [3.731, 6.668, 11.368], [7.862, 9.688, 6.58], [9.864, 2.401, 6.324], [1.183, 4.021, 12.996], [4.021, 10.445, 8.52], [7.293, 3.114, 5.912], [2.915, 6.08, 5.387], [0.73, 2.286, 9.747], [3.371, 5.82, 8.542], [4.822, 3.277, 6.831], [7.117, 3.914, 8.941], [0.861, 0.826, 9.064], [1.555, 5.878, 6.276], [6.574, 6.066, 10.946], [3.652, 4.265, 8.96], [3.831, 10.454, 5.4], [1.917, 5.953, 7.858], [3.85, 1.557, 8.609], [6.113, 4.17, 6.358], [1.33, 2.458, 12.59], [6.369, 7.21, 9.779], [8.811, 7.617, 10.262], [8.388, 9.135, 12.378], [1.891, 1.73, 6.252], [5.171, 9.845, 7.538], [1.802, 2.364, 11.011], [8.015, 0.734, 7.069], [0.844, 2.901, 6.757], [8.726, 7.605, 11.935], [9.223, 9.119, 5.902], [2.683, 10.059, 7.684], [0.941, 3.118, 8.37], [0.588, 9.785, 9.43], [7.516, 8.29, 9.386], [2.395, 0.167, 6.198], [3.757, 3.573, 16.21], [4.294, 7.653, 16.096], [8.362, 2.306, 6.89], [1.776, 9.277, 10.465], [4.749, 7.971, 5.481], [0.517, 7.113, 6.019], [4.431, 6.442, 5.866], [9.797, 10.003, 10.381], [0.293, 8.938, 8.018], [10.39, 1.746, 12.774], [5.069, 9.499, 5.939], [2.39, 9.421, 17.6], [6.4, 2.127, 19.509], [7.587, 0.32, 17.082], [3.647, 9.103, 21.82], [4.764, 7.354, 22.109], [6.129, 0.352, 23.582], [10.22, 7.43, 19.844], [3.646, 5.608, 21.821], [4.762, 0.353, 22.107], [2.252, 3.926, 19.661], [6.288, 10.203, 15.711], [7.428, 9.097, 23.21], [3.647, 2.106, 21.819], [7.708, 8.83, 17.679], [8.897, 5.6, 21.821], [6.174, 2.098, 21.623], [8.572, 0.347, 23.632], [9.995, 7.147, 12.865], [8.977, 7.277, 18.106], [2.179, 9.102, 23.214], [1.212, 5.64, 19.501], [3.323, 3.855, 23.633], [1.453, 6.005, 14.599], [5.019, 3.818, 19.931], [8.572, 3.846, 23.631], [4.762, 3.856, 22.107], [8.577, 7.349, 23.638], [7.424, 2.097, 23.208], [3.688, 0.447, 18.499], [7.57, 7.336, 19.698], [4.966, 5.529, 18.049], [2.176, 2.104, 23.209], [3.774, 7.138, 18.024], [0.88, 3.854, 23.583], [8.899, 9.097, 21.82], [1.011, 9.174, 19.508], [2.245, 1.894, 13.788], [10.016, 7.349, 22.112], [10.012, 3.849, 22.108], [0.928, 9.092, 21.63], [7.427, 5.598, 23.21], [10.335, 0.334, 19.966], [6.423, 9.015, 19.482], [3.328, 7.356, 23.64], [1.077, 2.062, 19.56], [3.609, 10.225, 15.187], [2.498, 2.025, 18.098], [5.017, 0.303, 20.04], [6.175, 9.095, 21.626], [6.135, 7.349, 23.583], [3.732, 3.76, 18.165], [2.314, 0.253, 19.903], [6.13, 3.852, 23.581], [2.176, 5.604, 23.213], [4.961, 9.336, 17.898], [0.924, 2.097, 21.625], [7.644, 2.346, 17.749], [8.91, 3.855, 18.388], [6.175, 5.599, 21.625], [3.719, 4.635, 13.809], [0.925, 5.598, 21.627], [10.335, 2.33, 17.94], [10.225, 3.787, 20.001], [3.323, 0.355, 23.632], [8.896, 2.096, 21.817], [5.008, 1.982, 18.073], [0.885, 7.348, 23.588], [0.881, 0.354, 23.583], [7.54, 3.855, 19.846], [6.39, 5.59, 19.496], [5.003, 7.396, 19.808], [10.013, 0.348, 22.108], [10.308, 5.473, 18.063], [6.382, 4.196, 15.058], [8.161, 3.969, 14.504], [9.731, 6.708, 15.862], [3.658, 0.899, 13.851], [10.442, 8.938, 17.646], [0.135, 7.272, 14.487], [2.28, 7.442, 19.461], [9.921, 3.585, 15.726], [4.864, 9.273, 16.006], [7.364, 0.31, 19.187], [1.141, 0.821, 16.016], [4.966, 2.018, 14.048], [10.288, 1.92, 16.211], [7.807, 5.564, 17.934], [3.425, 0.137, 12.3], [4.798, 3.642, 14.82], [0.917, 8.801, 14.862], [0.682, 5.22, 16.31], [9.019, 0.784, 15.862], [1.06, 9.612, 16.406], [2.401, 5.604, 17.667]]}, "structure_after_r2SCAN": {"cell_angstrom": [10.5, 10.5, 29.0], "elements": "Si O O Si O O Si O O O O O O O O O O O Si Si O Si O O O O Si Si O O Si O O Si Si O Si O Si Si O O O O Si Si O O O O O O O Si Si O O O Si Si Si O O Si O O O Si O O O Si O Hf Hf O Hf O O O Hf O O Hf O O O O O O Hf Hf Hf O O O O Hf O Hf Hf O O Hf Hf O O Hf O Hf Hf O Hf O Hf O Hf O O O O O Hf O O Hf O O O Hf O O O O O O O O O O O Hf O Hf O O Mg O Ge O Ge O O Ge O O O Ge O O Ge O Mg O Ge O", "tags": "1101100101110010011011110110010001000101000001111001001000110110100010101112221221122122211212112222111212211222211211112211221211212112212211121111111111111111111111", "positions_angstrom": [[3.178, 9.444, 11.169], [3.353, 6.778, 9.804], [6.627, 9.704, 5.503], [9.059, 2.341, 11.885], [7.455, 6.584, 12.128], [6.718, 4.893, 7.697], [4.509, 2.993, 8.41], [5.894, 2.904, 9.238], [7.6, 8.615, 7.795], [8.411, 3.564, 12.597], [5.059, 5.753, 11.514], [7.161, 9.635, 10.149], [5.556, 5.339, 5.36], [1.045, 4.351, 6.021], [4.182, 9.852, 9.978], [8.348, 3.036, 8.36], [1.243, 9.675, 5.634], [7.321, 4.796, 10.258], [2.255, 4.952, 13.26], [0.204, 8.68, 6.411], [3.822, 8.146, 11.896], [8.359, 10.122, 11.132], [9.817, 2.642, 10.452], [2.433, 6.03, 12.097], [4.457, 6.346, 7.48], [8.034, 1.093, 11.648], [3.711, 6.636, 11.353], [7.862, 9.688, 6.58], [9.864, 2.401, 6.324], [1.141, 3.907, 12.77], [4.021, 10.445, 8.52], [7.293, 3.114, 5.912], [2.915, 6.08, 5.387], [0.694, 2.222, 9.704], [3.371, 5.82, 8.542], [4.822, 3.277, 6.831], [7.117, 3.914, 8.941], [0.807, 0.793, 8.974], [1.555, 5.878, 6.276], [6.526, 6.042, 10.905], [3.652, 4.265, 8.96], [3.831, 10.454, 5.4], [1.917, 5.953, 7.858], [3.85, 1.557, 8.609], [6.113, 4.17, 6.358], [1.247, 2.316, 12.531], [6.29, 7.168, 9.732], [8.76, 7.546, 10.09], [8.512, 8.992, 12.316], [1.891, 1.73, 6.252], [5.171, 9.845, 7.538], [1.753, 2.153, 10.977], [8.015, 0.734, 7.069], [0.844, 2.901, 6.757], [8.75, 7.489, 11.732], [9.223, 9.119, 5.902], [2.683, 10.059, 7.684], [0.941, 3.118, 8.37], [0.555, 9.768, 9.405], [7.436, 8.25, 9.346], [2.395, 0.167, 6.198], [3.505, 3.315, 15.894], [3.747, 7.26, 15.703], [8.362, 2.306, 6.89], [1.717, 9.242, 10.452], [4.749, 7.971, 5.481], [0.517, 7.113, 6.019], [4.431, 6.442, 5.866], [9.736, 9.982, 10.306], [0.293, 8.938, 8.018], [10.288, 1.664, 12.783], [5.069, 9.499, 5.939], [1.859, 8.914, 17.264], [5.879, 1.693, 19.096], [7.125, -0.117, 16.686], [3.084, 8.683, 21.418], [4.201, 6.935, 21.707], [5.566, -0.068, 23.179], [9.675, 7.0, 19.515], [3.082, 5.188, 21.418], [4.199, -0.066, 21.704], [1.702, 3.499, 19.316], [5.924, 9.619, 15.286], [6.864, 8.677, 22.807], [3.084, 1.686, 21.416], [7.19, 8.402, 17.37], [8.334, 5.181, 21.418], [5.61, 1.678, 21.22], [8.009, -0.072, 23.229], [10.097, 6.855, 12.37], [8.405, 6.863, 17.881], [1.616, 8.682, 22.811], [0.657, 5.205, 19.113], [2.76, 3.435, 23.23], [1.387, 5.71, 14.47], [4.485, 3.413, 19.539], [8.008, 3.426, 23.228], [4.198, 3.436, 21.704], [8.013, 6.929, 23.235], [6.861, 1.677, 22.805], [3.158, 0.053, 17.998], [7.014, 6.918, 19.396], [4.452, 5.174, 17.689], [1.613, 1.684, 22.806], [3.222, 6.752, 17.666], [0.317, 3.434, 23.18], [8.335, 8.677, 21.418], [0.488, 8.762, 19.133], [2.117, 1.82, 13.796], [9.453, 6.929, 21.71], [9.449, 3.429, 21.705], [0.364, 8.672, 21.227], [6.864, 5.178, 22.807], [9.788, -0.114, 19.577], [5.871, 8.621, 19.11], [2.765, 6.936, 23.237], [0.562, 1.652, 19.15], [3.304, 10.136, 15.27], [1.982, 1.675, 17.668], [4.446, -0.112, 19.614], [5.612, 8.675, 21.223], [5.572, 6.929, 23.181], [3.231, 3.372, 17.819], [1.772, -0.134, 19.421], [5.567, 3.432, 23.179], [1.613, 5.184, 22.81], [4.473, 8.904, 17.521], [0.36, 1.678, 21.222], [7.124, 1.901, 17.342], [8.386, 3.428, 17.94], [5.611, 5.179, 21.222], [3.709, 4.383, 13.549], [0.361, 5.178, 21.225], [9.783, 1.83, 17.58], [9.667, 3.398, 19.572], [2.759, -0.065, 23.229], [8.333, 1.676, 21.415], [4.498, 1.571, 17.67], [0.322, 6.928, 23.186], [0.318, -0.066, 23.18], [7.004, 3.426, 19.406], [5.858, 5.166, 19.113], [4.441, 7.01, 19.432], [9.449, -0.072, 21.705], [9.788, 5.122, 17.62], [6.264, 4.103, 14.944], [8.046, 4.281, 14.28], [9.305, 5.94, 15.058], [3.494, 0.781, 13.889], [9.897, 8.439, 17.272], [-0.037, 6.754, 14.056], [1.724, 7.0, 19.103], [9.571, 3.181, 15.456], [4.447, 8.823, 15.668], [6.836, -0.104, 18.806], [0.67, 0.353, 15.692], [4.906, 1.768, 14.036], [9.832, 1.486, 15.82], [7.29, 5.178, 17.579], [3.252, 0.022, 12.351], [4.729, 3.45, 14.661], [0.513, 8.333, 14.567], [0.32, 4.746, 15.948], [8.574, 0.328, 15.501], [0.534, 9.154, 16.079], [1.898, 5.152, 17.332]]}, "run_times": ["melt and quench of 2 cells with the learned potential PET-MAD, 64 runs (166 atoms): 1,960 to 6,501 s each on 4 vCPUs (AMD EPYC, Intel Xeon).", "r²SCAN relaxation, 128 runs (166 atoms): 92 to 930 s each on 16 vCPUs (AMD EPYC, Intel Xeon).", "HSE06 single point, 4 runs (166 atoms): 463 to 975 s each on 16 vCPUs (AMD EPYC, Intel Xeon)."]}